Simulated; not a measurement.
{"formula": "AgIrI4", "space_group": "C2/m", "property": "band gap", "method": {"name": "HSE06, without phonons or spin–orbit coupling, but for the values that name the coupling", "program": "dft", "known_error": "In our tests on nine compounds of Pd, Pt or Ir without moments, none an oxide, fluoride or chloride, HSE06 missed the measured gap by 0.3 eV on average, either way."}, "notes": ["In our tests on eight semiconductors of Ru or Ir, HSE06's gaps were 0.3 eV wider than measured on average, and r²SCAN's were the nearer in six.", "HSE06's band edges were sought on its k-mesh, at points where the ground state's bands lie at or near their edges, and where its own levels pointed to a narrower gap. So a place that symmetry doesn't fix is usually taken from those bands, and is only rough.", "The change that spin–orbit coupling makes to the gap is from HSE06 made self-consistent with it.", "Coordinates of k are in the reciprocal axes of the conventional cell."], "structure": {"cell": {"a": 12.697, "b": 4.021, "c": 7.419, "beta": 101.77}, "sites": [["Ag", "2a", 0, 0, 0], ["Ir", "2d", 0, 0.5, 0.5], ["I", "4i", 0.1169, 0, 0.4018], ["I", "4i", 0.3718, 0, 0.1614]], "relaxed_in": "r²SCAN+rVV10", "starting_structure": "a calculated one from the Alexandria database"}, "values": {"band_gap_eV": 1.22, "gap_type": "indirect", "valence_top_at": "zone-boundary point k = (1, 0, 0)", "conduction_bottom_at": "near k = (0.89, 0.26, 0.06)", "least_direct_gap_eV": 1.85, "least_direct_gap_at": "near k = (0.59, 0.18, 0.2)", "band_gap_with_spin_orbit_eV": 1.24, "least_direct_gap_with_spin_orbit_eV": 1.82}, "ground_state": {"method": "r²SCAN+rVV10", "program": "dft", "energy_above_hull_meV_per_atom": 42, "band_gap_eV": 0.49, "band_gap_with_spin_orbit_eV": 0.52, "magnetic_order": "none"}, "run_times": {"this_property": ["HSE06 single point with band energies, 2 runs (6 atoms): 9 s (30 k-points, bands at 3 k-points) and 52 s (96 k-points, bands at 9 k-points) on 16 vCPUs (Intel Xeon).", "HSE06+SOC single point with band energies (6 atoms, 30 k-points, bands at 3 k-points): 56 s on 16 vCPUs (Intel Xeon).", "Together these used 31 vCPU-minutes."]}}